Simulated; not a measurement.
{"formula": "YInO3", "space_group": "P6_3cm", "property": "point defect", "of": {"defect": "interstitial In"}, "method": {"name": "HSE06 supercell at one k-point, with the atoms relaxed from where r²SCAN left them after a search in PBEsol, and corrected for its size, with r²SCAN's changes of energy in a larger supercell of 210 atoms", "program": "VASP 6.6.1, with our DFT code for the band gap and the permittivities, and pydefect 0.10.1 for the correction", "known_error": "This sort of defect wasn't checked systematically, but donors' levels deeper than 0.1 eV were 0.3 eV from measured ones on average, and anion vacancies' 0.5 eV; those tests had no larger supercell and no relaxation in the hybrid."}, "notes": ["Charges from +3 to +1 were calculated, in a supercell of 90 atoms whose images lie 10.9 Å apart. There, at one mean-value k-point, away from Γ, VASP relaxed 17 defect structures with PBEsol, and then, with r²SCAN, the best at each charge that the defect held. A relaxation stops, often at its first step in the second functional, once it is predicted to gain under 4 meV more in the first or 8 meV in the second, and that gain is counted. One that runs out of steps may have up to 50 meV left. The size correction (after Kumagai and Oba) uses a static permittivity of 12.5 to 12.7 by axis.", "Only its likeliest places were calculated, so a lower one may have been missed. Only the nearest neighbours are listed, so longer bonds may be left out.", "The remaining notes are on the crystal's structure and ground state.", "The gap in r²SCAN is typically 20 to 30% too narrow, by our tests."], "caution": "Some of these results are doubtful; see the notes after them.", "values": {"host_band_gap_eV": 3.59, "stable_charges": null, "transition_levels": [{"charges": "+3/+1", "above_valence_band_eV": null, "below_conduction_band_eV": null}, {"charges": "+1/0", "above_valence_band_eV": null, "below_conduction_band_eV": null}]}, "structure": {"cell": {"a": 6.288, "c": 12.27}, "sites": [["Y", "2a", 0, 0, 0], ["Y", "4b", "1/3", "2/3", 0.0356], ["In", "6c", 0.3334, 0, 0.2702], ["O", "2a", 0, 0, 0.3022], ["O", "4b", "1/3", "2/3", 0.2422], ["O", "6c", 0.3059, 0, 0.0991], ["O", "6c", 0.3622, 0, 0.4397]], "relaxed_in": "r²SCAN", "starting_structure": "a measured one from the Crystallography Open Database"}, "ground_state": {"method": "r²SCAN", "program": "our DFT code", "energy_above_hull_meV_per_atom": 4, "magnetic_order": "none"}, "notes_on_the_results": {"notes": ["VASP then relaxed the perfect cell and three of the defect's structures in HSE06, on the same lattice. The perfect cell's atoms moved by up to 0.01 Å, which gained 0.01 eV, and the defect's structures were given the same moves beforehand. The valence-band top is the perfect cell's highest level, moved by r²SCAN's step from its k-point to the true top. The gap of 3.59 eV is HSE06's by our DFT code on r²SCAN's structure, plus the 0.02 eV by which relaxing widened it at the cell's k-point.", "The study in r²SCAN has these doubts. No charge more negative than +1 was calculated. The defect may rearrange again to take more carriers, so which of those are stable isn't known. The hybrid started only from its structures, so a level beside a charge of 0 isn't settled here either.", "With r²SCAN, VASP also relaxed the states that are stable or nearly so in a larger supercell, of 210 atoms whose images lie 13.8 Å apart, and corrected them likewise. That changed their energies by −0.24 eV at +3 and −0.14 eV at +1. HSE06 wasn't run in that cell, and its energies at those charges are given the same changes.", "As the Fermi level rises through the gap, the defect's charge seems to go from +3 to +1, then 0. (+3/+1) isn't settled: at a charge of +2, the search for a trapped electron found only one that has at most a quarter of its orbital on any one atom, and whose depth this method can't give. Such a carrier can still be a small polaron that one atom shares with its neighbours. By r²SCAN or r²SCAN+rVV10, with the self-interaction taken out, most that we examined had over two thirds of their orbital on seven atoms. Whatever that state's energy, the charges +3 and +1 cross 2.96 eV above the valence-band top and 0.63 eV below the conduction-band bottom. The charge of +1 may not be stable at all, since the state at a charge of +2 may lie lower. (+1/0) is shallow: no supercell had that charge, and a hydrogen-like model with a calculated band mass of 0.4 free-electron masses binds it by roughly 0.034 eV. No negative state was found to be stable in the gap.", "Counting from the valence-band top, the study from r²SCAN's energies, in HSE06's gap of 3.57 eV on r²SCAN's structure, has (+3/+1) unsettled at 2.91 eV; (+1/0) shallow, about 0.034 eV from the conduction-band bottom by a hydrogen-like model. Not all of that study's levels are settled.", "At a charge of +3, it has 6 O at 2.07 to 2.34 Å. At a charge of +1, it has 4 O at 2.06 to 2.41 Å.", "The defect's own relaxation in HSE06 gained 0.03 eV at +3 and 0.02 eV at +1.", "No run was made at a charge of 0, so a deeper state there isn't ruled out. No run was made at a negative charge, since the search stops where PBEsol shows no level of the defect's own for more electrons, so such a state isn't ruled out.", "These further numbers aren't settled. A state at a charge of +2 isn't counted, since a carrier is held only weakly or loosely, and a distortion that wasn't calculated might trap it. If it is counted, then by HSE06's own states, at +3, +2 and +1, the metastable (+3/+2) lies 0.24 eV below the conduction-band bottom, and the uncounted state at a charge of +2 misses being stable by 0.39 eV.", "HSE06 often makes so wide a gap too narrow, by a few tenths of an eV or, in the widest, by over 2 eV, so levels may lie further from one edge or both than is given, and one just inside the true gap may be missed.", "The remaining notes are on the crystal's structure and ground state.", "Learned potentials relaxed some other structures of this formula and put them higher, and DFT didn't calculate them, so one may still be lower."]}, "run_times": {"this_property": ["Our DFT code, r²SCAN single point (30 atoms, 32 k-points): 22 s on 4 vCPUs (Intel Xeon 6975P-C).", "Our DFT code, HSE06 single point with band energies (30 atoms, 32 k-points, bands at 3 k-points): 97 s on 16 vCPUs (AMD EPYC).", "Our DFT code, r²SCAN single point with band energies (30 atoms, 75 k-points, bands at 4 k-points): 42 s on 4 vCPUs (Intel Xeon Platinum 8488C).", "Our DFT code, r²SCAN DFPT Γ-point phonons, permittivity and Born charges with their ground state (30 atoms, 75 k-points, further k-points of its own for the field's response): 14 min on 4 vCPUs (Intel Xeon Platinum 8375C).", "pydefect, finite-size charge corrections, 30 runs: 2 to 8 s each on 4 vCPUs, summing to 85 s.", "Its runs, timed or not, include those on the perfect crystal, and the semilocal search for the defect's structures."]}}